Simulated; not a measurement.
{"formula": "RhPt5", "space_group": "P4/mmm", "property": "magnetic moments under pressure", "method": {"name": "r²SCAN, from cells of slightly less and more volume with the shape and atoms relaxed, at 0 K", "program": "dft", "known_error": "In our tests of r²SCAN on three strongly magnetic metals, the net moment's fall with pressure was within 12% of the measured one in two of them, but three times too small in YFe₂, and in 29 crystals whose d ln m/d ln V was 1 or more, another meta-GGA found no magnetic order in half, and typically differed by a factor of two in the rest."}, "notes": ["The values leave out spin–orbit coupling.", "The remaining notes are on the crystal's structure and ground state.", "The magnetic orders were compared without spin–orbit coupling, which is strong on Rh, and can change which is lowest.", "r²SCAN can give a metal moments that are too large, or that the real one lacks, and can choose the wrong order."], "structure": {"cell": {"a": 2.765, "c": 11.838}, "sites": [["Rh", "1a", 0, 0, 0], ["Pt", "1d", 0.5, 0.5, 0.5], ["Pt", "2g", 0, 0, 0.331], ["Pt", "2h", 0.5, 0.5, 0.161]], "relaxed_in": "r²SCAN", "starting_structure": "a calculated one from the Alexandria database"}, "values": {"log_moment_slope_with_log_volume": 4.83, "hydrostatic_bulk_modulus_GPa": 261}, "ground_state": {"method": "r²SCAN", "program": "dft", "energy_above_hull_meV_per_atom": 3, "magnetic_order": "antiferromagnetic"}, "notes_on_the_results": {"notes": ["With 2% less and more volume (steps of 0.02 in ln V), and the shape and atoms relaxed, in the same magnetic order, the pressure changes by +5.50 and −4.94 GPa, which is a bulk modulus of 261 GPa. Each 1% of volume changes a by 0.32% and c by 0.36%.", "The integral of the spin density's size, which is 0.35 μB per atom, changes by −10.34% when squeezed and by +8.97% when stretched, so d ln m/d ln V is 4.83."]}, "run_times": {"this_property": ["r²SCAN relaxation in a fixed cell, 5 runs (12 atoms, 676 k-points, spin-polarised): from 33 s (3 steps) to 68 s (2 steps) on 16 vCPUs, summing to 4.0 min."]}}